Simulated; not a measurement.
{"formula": "C10H8N2OS2", "space_group": "P-1", "property": "band gap", "method": {"name": "HSE06, without phonons or spin–orbit coupling, but for the values that name the coupling", "program": "dft", "known_error": ""}, "notes": ["HSE06's band edges were sought on its k-mesh, at points where the ground state's bands lie at or near their edges, and where its own levels pointed to a narrower gap. So a place that symmetry doesn't fix is usually taken from those bands, and is only rough.", "Coordinates of k are in the reciprocal axes of the conventional cell."], "structure": {"cell": {"a": 7.273, "b": 7.203, "c": 9.667, "alpha": 107.87, "beta": 90.39, "gamma": 88.97}, "sites": [["C", "2i", 0.0016, 0.2147, 0.3976], ["C", "2i", 0.0089, 0.277, 0.5572], ["C", "2i", 0.128, 0.1695, 0.1536], ["C", "2i", 0.1403, 0.7512, 0.3592], ["C", "2i", 0.156, 0.2391, 0.3045], ["C", "2i", 0.2664, 0.1782, 0.058], ["C", "2i", 0.3257, 0.3203, 0.3572], ["C", "2i", 0.4352, 0.2583, 0.1122], ["C", "2i", 0.4621, 0.833, 0.2546], ["C", "2i", 0.4641, 0.3291, 0.2613], ["H", "2i", -0.0049, 0.1099, 0.1144], ["H", "2i", 0.2434, 0.1227, 0.9416], ["H", "2i", 0.35, 0.3742, 0.4728], ["H", "2i", 0.3815, 0.9101, 0.1933], ["H", "2i", 0.4071, 0.0946, 0.7144], ["H", "2i", 0.404, 0.6106, 0.6972], ["H", "2i", 0.4869, 0.6807, 0.1918], ["H", "2i", 0.4548, 0.7347, 0.9609], ["O", "2i", 0.1408, 0.8648, 0.6594], ["N", "2i", 0.1352, 0.4013, 0.7771], ["N", "2i", 0.1542, 0.3618, 0.6401], ["S", "2i", 0.0775, 0.6678, 0.182], ["S", "2i", 0.3477, 0.8489, 0.4225]], "relaxed_in": "r²SCAN+rVV10", "starting_structure": "a measured one from the Crystallography Open Database"}, "values": {"band_gap_eV": 3.38, "gap_type": "indirect, but nearly direct", "valence_top_at": "zone-boundary point k = (0.5, 0.5, 0)", "conduction_bottom_at": "near k = (0.19, 0.24, −0.18)", "least_direct_gap_eV": 3.39, "least_direct_gap_at": "near k = (0.19, 0.24, −0.18)", "band_gap_with_spin_orbit_eV": 3.38}, "ground_state": {"method": "r²SCAN+rVV10", "program": "dft", "energy_above_hull_meV_per_atom": 285, "band_gap_eV": 2.64, "magnetic_order": "none"}, "notes_on_the_results": {"notes": ["Spin–orbit coupling doesn't change the gap in r²SCAN on this structure, and so is taken not to change HSE06's.", "The remaining notes are on the crystal's structure and ground state.", "Its volume ends 7% smaller than in the measured structure from which it began. The calculation leaves out thermal and zero-point expansion."]}, "run_times": {"this_property": ["HSE06 single point with band energies (46 atoms, 24 k-points, bands at 7 k-points): 37 s on 32 vCPUs (AMD EPYC).", "r²SCAN single point, 2 runs (46 atoms): 9 s (24 k-points) and 12 s (90 k-points) on 16 vCPUs (AMD EPYC).", "r²SCAN single point with band energies, 3 runs (46 atoms, 24 k-points): from 12 s (bands at 15 k-points) to 18 s (bands at 108 k-points) on 16 vCPUs (AMD EPYC), summing to 44 s.", "r²SCAN+SOC single point with band energies (46 atoms, 24 k-points, with a search for the band edges over many further k-points): 35 s on 16 vCPUs (AMD EPYC).", "Together these used 46 vCPU-minutes.", "Of these, the runs added for a study of the band edges with spin–orbit coupling (methods run: r²SCAN, r²SCAN+SOC) used 27 vCPU-minutes.", "A calculation may also rest on runs that weren't added for it."]}}